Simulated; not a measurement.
{"formula": "VMoGaC", "space_group": "P-6m2", "property": "relaxed structure and formation energy", "method": {"name": "r²SCAN", "program": "dft", "known_error": "On magnetic metals in our tests, it missed measured formation enthalpies by 0.08 eV per atom and volumes by 2% on average. Its competing phases and elements may have used any of our builds. Put on one zero, their energies agreed within 0.13 meV per atom in nine of ten, but about one magnetic run in fifty ended in another state."}, "notes": ["A learned potential took the relaxation's first steps, and DFT finished it. No distortion of lower symmetry was looked for, except any that an order of spins or orbitals brings, so the crystal may be unstable against one.", "The hull is built from a list of measured and predicted phases of these elements, in the same method. Most of those were relaxed by a learned potential and then loosely by DFT, which in a few left the potential's cell as it was.", "In our tests the cohesive energies of 22 transition metals missed by 0.4 eV per atom on average, and a compound carries its elements' errors in proportion.", "The states at the Fermi level are averaged over about 0.1 eV.", "A label such as Ga1 counts that element's sites, in the structure's order.", "The formation energy is relative to bcc V, bcc Mo, α-Ga and graphite.", "Our list of phases has no other structure of this formula, so none was compared."], "caution": "Some of these results are doubtful; see the notes after them.", "values": {"formation_energy_eV_per_atom": -0.368, "energy_above_hull_meV_per_atom": 34, "cohesive_energy_eV_per_atom": 5.56, "band_gap_eV": 0.0, "states_at_fermi_level_per_eV_per_atom": 0.45, "unenhanced_sommerfeld_coefficient_mJ_per_K2_per_mol_of_atoms": 1.07, "density_g_per_cm3": 7.59, "volume_Å3_per_atom": 12.5, "magnetic_order": "antiferromagnetic", "kind_of_order_is_decided_in_this_method": true, "net_moment_μB_per_formula_unit": 0.0, "dimensions_of_bonding": 3, "is_polar": false, "nearest_neighbours_Å": {"V–C": 2.02, "Mo–C": 2.11, "V–Ga": 2.68, "Mo–Ga": 2.75}, "neighbours": {"V": "3 C at 2.02 Å, 3 Ga at 2.68 Å, 3 Mo at 2.85 Å and 6 V at 2.99 Å", "Mo": "3 C at 2.11 Å, 3 Ga at 2.75 Å, 3 V at 2.85 Å and 6 Mo at 2.99 Å", "Ga1": "6 Mo at 2.75 Å and 6 Ga at 2.99 Å [anticuboctahedron]", "Ga2": "6 V at 2.68 Å and 6 Ga at 2.99 Å [anticuboctahedron]", "C": "3 V at 2.02 Å and 3 Mo at 2.11 Å [CV₃Mo₃ octahedron, angles 87 to 96°]"}, "lowest_mixture_of_other_formulas": [{"formula": "V6C5", "space_group": "P3_112", "share_of_atoms": 0.458, "formation_energy_eV_per_atom": -0.662, "structure_is_from": "the Materials Project"}, {"formula": "MoGa2", "space_group": "Cmcm", "share_of_atoms": 0.325, "formation_energy_eV_per_atom": -0.184, "structure_is_from": "Alexandria"}, {"formula": "Mo3Ga", "space_group": "Pm-3n", "share_of_atoms": 0.133, "formation_energy_eV_per_atom": -0.187, "structure_is_from": "the Materials Project"}, {"formula": "MoC", "space_group": "P-6m2", "share_of_atoms": 0.083, "formation_energy_eV_per_atom": -0.159, "structure_is_from": "the Materials Project"}], "energy_above_that_mixture_meV_per_atom": 34}, "structure": {"cell": {"a": 2.991, "c": 12.908}, "sites": [["V", "2g", 0, 0, 0.3408], ["Mo", "2h", "1/3", "2/3", 0.1654], ["Ga", "1a", 0, 0, 0], ["Ga", "1d", "1/3", "2/3", 0.5], ["C", "2i", "2/3", "1/3", 0.2599]], "relaxed_in": "r²SCAN", "before_relaxation": {"source": "a calculated one from the Open Quantum Materials Database", "space_group": "P-6m2", "cell": {"a": 3.007, "c": 12.991}, "sites": [["V", "2g", 0, 0, 0.3398], ["Mo", "2h", "1/3", "2/3", 0.1656], ["Ga", "1a", 0, 0, 0], ["Ga", "1d", "1/3", "2/3", 0.5], ["C", "2i", "2/3", "1/3", 0.259]]}}, "notes_on_the_results": {"notes": ["Through its 3 C, V shares edges with 3 Mo, and corners with 6 V (V–C–V 96°) and 3 Mo. Through its 3 C, Mo shares edges with 3 V, and corners with 3 V and 6 Mo (Mo–C–Mo 90°). That count leaves out Ga.", "DFT often gives a metal weak moments that the real one lacks, so this one's may not be real."]}, "run_times": {"relaxation_and_ground_state": ["The learned potential PET-OMat, first guess at the structure, which DFT may not use (8 atoms): 8 s on 4 vCPUs (AMD EPYC).", "r²SCAN single point, 8 runs: from 8 s (8 atoms, 432 k-points, light settings) to 41 s (8 atoms, 1,156 k-points, spin-polarised) on 4 vCPUs, summing to 2.8 min.", "r²SCAN single point, 5 runs (spin-polarised): from 13 s (8 atoms, 1,156 k-points) to 36 s (16 atoms, 288 k-points, light settings) on 16 vCPUs (AMD EPYC), summing to 2.1 min.", "r²SCAN relaxation (8 atoms, 441 k-points, spin-polarised, 5 steps): 10 s on 16 vCPUs (AMD EPYC).", "r²SCAN single point with band energies (8 atoms, 1,156 k-points, bands at 259 k-points, spin-polarised): 29 s on 16 vCPUs (Intel Xeon).", "Together these used 57 vCPU-minutes."]}}